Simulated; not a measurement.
{"formula": "LaY2Cu3", "space_group": "P4/mmm", "property": "relaxed structure and formation energy", "method": {"name": "r²SCAN", "program": "dft", "known_error": "On alloys and other crystals with few anions or none in our tests, it missed measured formation enthalpies by 0.05 eV per atom and volumes by 1.5% on average. Its competing phases and elements may have used any of our builds. Put on one zero, their energies agreed within 0.13 meV per atom in nine of ten, but about one magnetic run in fifty ended in another state."}, "notes": ["A learned potential took the relaxation's first steps, and DFT finished it. No distortion of lower symmetry was looked for, except any that an order of spins or orbitals brings, so the crystal may be unstable against one.", "The hull is built from a list of measured and predicted phases of these elements, in the same method. Most of those were relaxed by a learned potential and then loosely by DFT, which in a few left the potential's cell as it was.", "In our tests the cohesive energies of 22 transition metals missed by 0.4 eV per atom on average, and a compound carries its elements' errors in proportion.", "The states at the Fermi level are averaged over about 0.1 eV.", "A label such as Cu1 counts that element's sites, in the structure's order.", "The formation energy is relative to double hcp La, hcp Y (ferromagnetic in r²SCAN, unlike the real metal; the moments lower that metal by about 40 meV per Y atom) and fcc Cu.", "Our list of phases has no other structure of this formula, so none was compared."], "values": {"formation_energy_eV_per_atom": -0.181, "energy_above_hull_meV_per_atom": 35, "cohesive_energy_eV_per_atom": 4.16, "band_gap_eV": 0.0, "states_at_fermi_level_per_eV_per_atom": 0.67, "unenhanced_sommerfeld_coefficient_mJ_per_K2_per_mol_of_atoms": 1.58, "density_g_per_cm3": 6.43, "volume_Å3_per_atom": 21.84, "magnetic_order": "none", "dimensions_of_bonding": 3, "is_polar": false, "nearest_neighbours_Å": {"Y–Cu": 2.95, "La–Cu": 3.19}, "neighbours": {"La": "8 Cu at 3.19 Å, 4 La at 3.51 Å and 2 Y at 3.59 Å", "Y": "8 Cu (4 at 2.95 and 4 at 3.02 Å), 5 Y (1 at 3.42 and 4 at 3.51 Å) and 1 La at 3.59 Å", "Cu1": "8 Y at 3.02 Å and 6 Cu (2 at 3.31 and 4 at 3.51 Å)", "Cu2": "4 Y at 2.95 Å, 4 La at 3.19 Å and 5 Cu (1 at 3.31 and 4 at 3.51 Å)"}, "lowest_mixture_of_other_formulas": [{"formula": "YCu", "space_group": "Pnma", "share_of_atoms": 0.667, "formation_energy_eV_per_atom": -0.242, "structure_is_from": "the Materials Project"}, {"formula": "LaCu", "space_group": "Pnma", "share_of_atoms": 0.333, "formation_energy_eV_per_atom": -0.162, "structure_is_from": "the Materials Project"}], "energy_above_that_mixture_meV_per_atom": 35}, "structure": {"cell": {"a": 3.514, "c": 10.613}, "sites": [["La", "1a", 0, 0, 0], ["Y", "2g", 0, 0, 0.3387], ["Cu", "1d", 0.5, 0.5, 0.5], ["Cu", "2h", 0.5, 0.5, 0.188]], "relaxed_in": "r²SCAN", "before_relaxation": {"source": "a calculated one from the Alexandria database", "space_group": "P4/mmm", "cell": {"a": 3.518, "c": 10.723}, "sites": [["La", "1a", 0, 0, 0], ["Y", "2g", 0, 0, 0.3387], ["Cu", "1d", 0.5, 0.5, 0.5], ["Cu", "2h", 0.5, 0.5, 0.1858]]}}, "notes_on_the_results": {"notes": ["The relaxed crystal is itself among the listed phases, one from Alexandria.", "No lower state came from starting with parallel or opposed spins."]}, "run_times": {"relaxation_and_ground_state": ["The learned potential PET-MAD, first guess at the structure, which DFT may not use (6 atoms): 12 s on 4 vCPUs (AMD EPYC).", "r²SCAN single point, 10 runs: from 7 s (6 atoms, 256 k-points, light settings) to 30 s (12 atoms, 128 k-points, spin-polarised, light settings) on 4 vCPUs (AMD EPYC), summing to 2.8 min.", "r²SCAN relaxation (6 atoms, 288 k-points, 5 steps): 19 s on 4 vCPUs (AMD EPYC).", "r²SCAN single point with band energies (6 atoms, 324 k-points, bands at 164 k-points): 16 s on 4 vCPUs (AMD EPYC).", "Together these used 14 vCPU-minutes."]}}